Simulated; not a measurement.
{"formula": "Cs3Cd2MnBr9", "space_group": "P-3m1", "property": "magnetic ordering temperature, exchange couplings and magnons", "method": {"name": "r²SCAN+U+rVV10 (U = 1.7 eV on Mn) fit to collinear orders' energies, with a classical Monte Carlo", "program": "The DFT code and UppASD 6.0.2", "known_error": "On oxides and fluorides with a U it was mostly too low, and came within a quarter of the measured ordering temperature for 7 of 9 in our first test but only 1 of 11 in a second, where it gave 0.1 to 2 times the measured one, and it was far too high for a ferromagnetic iodide."}, "notes": ["These values belong to the calculated collinear order, which may well not be the real one, and another order would have others.", "The couplings are from the energies of collinear orders, with the relaxed crystal held. 6 runs were made, in cells of up to 30 atoms. The k-meshes have 9 to 12 points.", "The Curie–Weiss temperature is much rougher than an ordering temperature, and can have the wrong sign where couplings compete.", "With the same couplings, quantum spins S would have mean-field and Curie–Weiss temperatures (S + 1)/S times as large as these classical ones.", "With a U the couplings and magnons may still be too strong. Classical spins order too low, which can hide that in the temperature.", "The remaining notes are on the crystal's structure and ground state.", "In our tests on five chlorides and bromides, the gap in r²SCAN with a U was up to 1.5 eV too narrow.", "r²SCAN+U+rVV10 can choose the wrong magnetic order, or give one to a crystal that really has none."], "caution": "Some of these results are doubtful; see the notes after them.", "values": {"neel_temperature_K": null}, "structure": {"cell": {"a": 7.709, "c": 9.443}, "sites": [["Cs", "1a", 0, 0, 0], ["Cs", "2d", "1/3", "2/3", 0.3328], ["Cd", "2d", "1/3", "2/3", 0.8293], ["Mn", "1b", 0, 0, 0.5], ["Br", "3e", 0.5, 0, 0], ["Br", "6i", 0.164, 0.836, 0.6632]], "relaxed_in": "r²SCAN+U+rVV10 (U = 1.7 eV on Mn)", "starting_structure": "a calculated one from the Alexandria database"}, "ground_state": {"method": "r²SCAN+U+rVV10", "program": "dft", "energy_above_hull_meV_per_atom": 20, "magnetic_order": "antiferromagnetic"}, "notes_on_the_results": {"notes": ["The fit is too poor for any of the figures below to be given as a value. Such a misfit comes from couplings of more than two spins, from orbitals that are filled differently in different orders, or from longer couplings than could be fitted.", "They are fitted to E = −Σ J e·e over pairs of unit vectors, so a positive J favours parallel spins. There are 2 couplings, out to 9.4 Å, which take in those of longer bonds. Of the couplings, 1 is too small to tell from none, and taken as none. The fit misses the energies by 0.41 meV per spin, where those energies span 6.3 meV per spin. The spins are Mn 5.0 μB, by the orders' net moments.", "The chief couplings in meV, each with the first atom's number of such neighbours and how their spins lie: Mn–Mn −1.47 (6 at 7.71 Å, 67% opposed).", "All of one atom's couplings add up to: Mn +2.93 meV. In such a sum each counts as positive where it favours this order. In the model, parallel spins lie 5.9 meV per spin above this order, with the structure held.", "Cooled in UppASD, the model ends in a spiral or canted state, 0.73 meV per spin below this order. That gain is 33.3% of the cooled state's energy. In that state the Mn–Mn pairs at 7.71 Å that are parallel in this order have a mean cosine of −0.50, and the Mn–Mn pairs at 7.71 Å that are opposed in this order have a mean cosine of −0.50. The gain is under twice what the fit misses its own energies by, so it doesn't show which state is really lower.", "In a classical Monte Carlo (UppASD) the cooled state orders at 5.2 K, against 17 K in mean field. That state isn't the collinear order that was calculated. In one direction its order has next to no stiffness, since its layers or chains are hardly coupled or since couplings cancel, and a lone layer or chain of such spins never quite orders. So the Monte Carlo's figure is only an estimate: the temperature at which the order spreads across the finite sample that was simulated, or across one of its layers. Whether and where the real crystal orders would depend on its anisotropy and on quantum fluctuations, which are left out. The Curie–Weiss temperature is −34 K for these classical spins."]}, "run_times": {"this_property": ["r²SCAN+U+rVV10 single point, 6 runs (30 atoms, spin-polarised): from 12 s (9 k-points) to 22 s (12 k-points) on 16 vCPUs (Intel Xeon), summing to 1.8 min.", "UppASD, classical Heisenberg Monte Carlo temperature scan with the model's ground state (2 spins and 6 couplings per cell, supercells of some thousands of spins): 62 s on 16 vCPUs (AMD EPYC).", "Together these used 45 vCPU-minutes."]}}